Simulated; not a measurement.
{"formula": "BaFeAsF", "space_group": "P4/nmm", "property": "band gap", "method": {"name": "HSE06, without phonons or spin–orbit coupling", "program": "The DFT code for HSE06 without symmetry, with its own PAW data, and the DFT code for the rest", "known_error": "In our tests on 44 magnetic insulators of 3d metals, HSE06 missed the measured gap, mostly an edge of absorption, by 0.7 eV on average, and was usually too wide."}, "notes": ["Whether the gap is direct is judged in the zone of the magnetic cell, which is twice as large as the crystal's primitive cell and folds its bands.", "HSE06 can hold up moments and open a false gap in a compound that is really a metal, as many with one d electron or a mixed valence are.", "The remaining notes are on the crystal's structure and ground state.", "In square sheets of Fe in tetrahedra, r²SCAN gives moments that are too large, and often a gap. Real crystals with such sheets are mostly metals, with smaller moments or, as in FeSe and LiFeAs, no magnetic order.", "r²SCAN can choose the wrong magnetic order, or give one to a crystal that really has none."], "caution": "The crystal's structure or ground state is in some doubt; see the notes after the results.", "values": {"band_gap_eV": 1.58, "gap_type": "indirect", "least_direct_gap_eV": 1.7}, "structure": {"origin_choice": 2, "cell": {"a": 4.173, "c": 9.531}, "sites": [["Ba", "2c", 0.25, 0.25, 0.3332], ["Fe", "2a", 0.75, 0.25, 0], ["As", "2c", 0.25, 0.25, 0.8599], ["F", "2b", 0.75, 0.25, 0.5]], "relaxed_in": "r²SCAN", "starting_structure": "a calculated one from the Open Quantum Materials Database"}, "ground_state": {"method": "r²SCAN", "program": "dft", "energy_above_hull_meV_per_atom": 0, "band_gap_eV": 0.55, "magnetic_order": "antiferromagnetic"}, "notes_on_the_results": {"notes": ["HSE06 was run without symmetry, from five starts, in each of which it was first converged with the atoms moved at random by about 0.03 Å in each coordinate.", "Two of them reached the state that is given.", "That state lies 3.8 meV per atom below the one that HSE06 reaches from the usual start, with symmetry, on the same structure.", "Further starts, or a larger cell, might reach a lower state.", "The structure wasn't relaxed in HSE06's state, and any distortion would change the gap.", "If that state has less symmetry than the structure, an edge may lie at only some of the k-points that the structure makes equivalent.", "The remaining notes are on the crystal's structure and ground state.", "In its magnetic order, a distortion strains the crystal by up to 1.7%, which is averaged out in the structure that is given."]}, "run_times": {"this_property": ["HSE06 single point with band energies (16 atoms, 32 k-points, bands at 4 k-points, spin-polarised): 54 s on 16 vCPUs (AMD EPYC).", "HSE06 single point with band energies (16 atoms, 32 k-points, spin-polarised, from the usual start, bands at 4 k-points): 41 s on 16 vCPUs (Intel Xeon).", "HSE06 search for a lower state (16 atoms, 32 k-points, spin-polarised, without symmetry, with all 5 starts and their SCFs on moved atoms, bands at 6 k-points): 30 min on 16 vCPUs (Intel Xeon).", "Together these used 8.4 vCPU-hours."]}}